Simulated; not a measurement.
{"formula": "LaPtIn", "space_group": "P-62m", "property": "vacancy", "of": {"defect": "Pt vacancy", "site": ["Pt", "1a", 0, 0, 0], "charge": 0}, "method": {"name": "r²SCAN supercell, relaxed in a fixed cell", "program": "dft", "known_error": "In 25 pure metals the vacancy's energy was 0.3 eV from the measured one on average and up to 1.1 eV off; no alloy or metallic compound was checked, and of magnetic compounds only two oxides, whose O vacancies were 0.3 and 0.9 eV too high."}, "notes": ["It is in a supercell of 54 atoms that repeats every 11.3 Å.", "In the compound the chemical potential of Pt is at most its element's, and wherever it is lower, the vacancy costs less by as much.", "An element's sites are numbered in the order in which the structure lists them.", "The values leave out spin–orbit coupling."], "caution": "The crystal's structure or ground state is in some doubt; see the notes after the results.", "structure": {"cell": {"a": 7.774, "c": 4.129}, "sites": [["La", "3f", 0.4135, 0, 0], ["Pt", "1a", 0, 0, 0], ["Pt", "2d", "1/3", "2/3", 0.5], ["In", "3g", 0.7535, 0, 0.5]], "relaxed_in": "r²SCAN", "starting_structure": "a calculated one from the Materials Project"}, "values": {"formation_energy_with_its_atom_put_in_its_element_eV": 2.46, "the_same_with_no_atom_moved_eV": 2.56, "element_as": "fcc Pt (space group Fm-3m)", "change_of_net_moment_muB": 0.0}, "ground_state": {"method": "r²SCAN", "program": "dft", "energy_above_hull_meV_per_atom": 0, "magnetic_order": "none"}, "notes_on_the_results": {"notes": ["Of the sites that DFT relaxed, the cheapest is Pt1.", "Relaxing moves the nearest atoms: 6 In by 0.10 Å inwards; 3 La by 0.11 Å outwards.", "A learned potential (PET-OMat) gave DFT its first guesses, and found no other low minimum by pushing the atoms around this vacancy. Also relaxed: Pt2, 0.06 eV higher (its largest move is La's 0.05 Å).", "The remaining notes are on the crystal's structure and ground state.", "Learned potentials relaxed some other structures of this formula and put them higher, and DFT didn't calculate them, so one may still be lower."]}, "run_times": {"this_property": ["The learned potential PET-OMat, relaxations of a supercell with a vacancy (53 atoms, 2 defect positions): 28 s on 16 vCPUs (AMD EPYC).", "r²SCAN relaxation in a fixed cell, 3 runs (3×3×3 k-mesh): from 46 s (54 atoms, 4 steps) to 64 s (53 atoms, 5 steps) on 16 vCPUs (AMD EPYC), summing to 2.9 min.", "r²SCAN single point, 8 runs (53 atoms): from 35 s (3×3×3 k-mesh) to 2.0 min (5×5×5 k-mesh) on 16 vCPUs (AMD EPYC), summing to 12 min.", "r²SCAN single point, 2 runs (9 atoms): 18 s (162 k-points) and 37 s (750 k-points) on 4 vCPUs (AMD EPYC).", "Together these used 4.1 vCPU-hours.", "Its runs, timed or not, include those on the perfect crystal, but not any shared ones behind its element's energy."]}}